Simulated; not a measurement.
{"formula": "Sc2MnRh9", "space_group": "P4/mmm", "property": "relaxed structure and formation energy", "method": {"name": "r²SCAN", "program": "dft", "known_error": "On magnetic metals in our tests, it missed measured formation enthalpies by 0.08 eV per atom and volumes by 2% on average. Its competing phases and elements may have used any of our builds. Put on one zero, their energies agreed within 0.13 meV per atom in nine of ten, but about one magnetic run in fifty ended in another state."}, "notes": ["A learned potential took the relaxation's first steps, and DFT finished it. No distortion of lower symmetry was looked for, except any that an order of spins or orbitals brings, so the crystal may be unstable against one.", "The hull is built from a list of measured and predicted phases of these elements, in the same method. Most of those were relaxed by a learned potential and then loosely by DFT, which in a few left the potential's cell as it was.", "In our tests the cohesive energies of 22 transition metals missed by 0.4 eV per atom on average, and a compound carries its elements' errors in proportion.", "The states at the Fermi level are averaged over about 0.1 eV.", "A label such as Rh1 counts that element's sites, in the structure's order.", "The formation energy is relative to hcp Sc (ferromagnetic in r²SCAN, unlike the real metal; the moments lower that metal by about 40 meV per Sc atom), antiferromagnetic δ-Mn (lower in r²SCAN than its usual form) and fcc Rh.", "Our list of phases has no other structure of this formula, so none was compared.", "r²SCAN can give a metal moments that are too large, or that the real one lacks, and can choose the wrong order."], "structure": {"cell": {"a": 3.862, "c": 11.623}, "sites": [["Sc", "2g", 0, 0, 0.3322], ["Mn", "1a", 0, 0, 0], ["Rh", "1c", 0.5, 0.5, 0], ["Rh", "2e", 0, 0.5, 0.5], ["Rh", "2h", 0.5, 0.5, 0.3304], ["Rh", "4i", 0, 0.5, 0.1592]], "relaxed_in": "r²SCAN", "before_relaxation": {"source": "a calculated one from the Alexandria database", "space_group": "P4/mmm", "cell": {"a": 3.887, "c": 11.741}, "sites": [["Sc", "2g", 0, 0, 0.3321], ["Mn", "1a", 0, 0, 0], ["Rh", "1c", 0.5, 0.5, 0], ["Rh", "2e", 0, 0.5, 0.5], ["Rh", "2h", 0.5, 0.5, 0.3301], ["Rh", "4i", 0, 0.5, 0.1583]]}}, "values": {"formation_energy_eV_per_atom": -0.502, "energy_above_hull_meV_per_atom": 13, "cohesive_energy_eV_per_atom": 5.52, "band_gap_eV": 0.0, "states_at_fermi_level_per_eV_per_atom": 0.78, "unenhanced_sommerfeld_coefficient_mJ_per_K2_per_mol_of_atoms": 1.84, "density_g_per_cm3": 10.26, "volume_Å3_per_atom": 14.45, "magnetic_order": "antiferromagnetic", "kind_of_order_is_decided_in_this_method": true, "net_moment_μB_per_formula_unit": 0.0, "dimensions_of_bonding": 3, "is_polar": false, "nearest_neighbours_Å": {"Mn–Rh": 2.67, "Rh–Rh": 2.67, "Sc–Rh": 2.73}, "neighbours": {"Sc": "12 Rh (4 at 2.73, 4 at 2.74 and 4 at 2.79 Å) [cuboctahedron]", "Mn": "12 Rh (8 at 2.67 and 4 at 2.73 Å) [cuboctahedron]", "Rh1": "8 Rh at 2.67 Å and 4 Mn at 2.73 Å [cuboctahedron]", "Rh2": "8 Rh (4 at 2.73 and 4 at 2.76 Å) and 4 Sc at 2.74 Å [cuboctahedron]", "Rh3": "4 Sc at 2.73 Å and 8 Rh (4 at 2.76 and 4 at 2.77 Å) [cuboctahedron]", "Rh4": "2 Mn at 2.67 Å, 8 Rh (2 at 2.67, 4 at 2.73 and 2 at 2.77 Å) and 2 Sc at 2.79 Å [cuboctahedron]"}, "shortest_distances_of_other_pairs_Å": {"Sc–Mn": 3.86, "Sc–Sc": 3.86, "Mn–Mn": 3.86}, "lowest_mixture_of_other_formulas": [{"formula": "ScRh3", "space_group": "Pm-3m", "share_of_atoms": 0.5, "formation_energy_eV_per_atom": -0.646, "structure_is_from": "the Materials Project"}, {"formula": "ScRh7", "space_group": "Fm-3m", "share_of_atoms": 0.333, "formation_energy_eV_per_atom": -0.364, "structure_is_from": "Alexandria"}, {"formula": "MnRh", "space_group": "Pm-3m", "share_of_atoms": 0.167, "formation_energy_eV_per_atom": -0.42, "structure_is_from": "the Materials Project"}], "energy_above_that_mixture_meV_per_atom": 13}, "run_times": {"relaxation_and_ground_state": ["The learned potential PET-OMat, first guess at the structure, which DFT may not use (12 atoms): 12 s on 4 vCPUs (AMD EPYC).", "r²SCAN single point, 2 runs (12 atoms, spin-polarised): 15 s (50 k-points) and 22 s (256 k-points, light settings) on 4 vCPUs (AMD EPYC).", "r²SCAN single point, 8 runs (spin-polarised): from 14 s (24 atoms, 128 k-points, light settings) to 51 s (24 atoms, 320 k-points) on 16 vCPUs (AMD EPYC), summing to 2.8 min.", "r²SCAN relaxation, 4 runs (spin-polarised): from 17 s (12 atoms, 256 k-points, 5 steps) to 69 s (24 atoms, 320 k-points, 4 steps) on 16 vCPUs (AMD EPYC), summing to 2.7 min.", "r²SCAN relaxation (24 atoms, 120 k-points, spin-polarised, 5 steps): 35 min on 16 vCPUs (AMD EPYC).", "r²SCAN relaxation (24 atoms, 320 k-points, spin-polarised, 4 steps): 12 min on 32 vCPUs (AMD EPYC).", "r²SCAN single point, 2 runs (24 atoms, 320 k-points, spin-polarised): 4.8 to 12 min each on 32 vCPUs.", "r²SCAN single point with band energies (24 atoms, 320 k-points, bands at 113 k-points, spin-polarised): 86 s on 16 vCPUs (AMD EPYC).", "Together these used 26 vCPU-hours."]}}